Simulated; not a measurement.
{"formula": "K2AgNbS4", "space_group": "Fddd", "property": "effective masses", "method": {"name": "r²SCAN+rVV10 without spin–orbit coupling or phonons, as the bare bands' conductivity masses, averaged over each edge's carriers at 300 K", "program": "The DFT code and BoltzTraP2 26.3.1", "known_error": "In our tests against HSE06 with spin–orbit coupling, r²SCAN's mean masses were 8% off for the electrons of 12 semiconductors and 13% off for the holes of nine, which were mostly too light."}, "notes": ["A carrier's mass is the harmonic mean over directions.", "The distance to the next band is the least at one k-point, among the states within 0.1 eV of the edge.", "Coordinates of k are in the reciprocal axes of the conventional cell.", "The remaining notes are on the crystal's structure and ground state.", "r²SCAN+rVV10 puts Cu's and Ag's filled d levels too high, so such a compound's gap is typically 0.6 to 1.1 eV too narrow, and can close."], "values": {"electron_mass_mₑ": 2.6, "electron_masses_by_direction_mₑ": {"along a": 1.9, "along b": 3.0, "along c": 3.3}, "electron_density_of_states_mass_mₑ": 4.2, "effective_density_of_conduction_states_at_300_K_per_cm3": 2.2e+20, "conduction_bottom_at": "near k = (0.49, 0, 0)", "distance_to_the_next_conduction_band_eV": 0.0, "hole_mass_mₑ": 1.6, "hole_masses_by_direction_mₑ": {"along a": 0.88, "along b": 2.0, "along c": 3.3}, "hole_density_of_states_mass_mₑ": 2.6, "effective_density_of_valence_states_at_300_K_per_cm3": 1.1e+20, "valence_top_at": "near k = (0.49, 0, 0)", "distance_to_the_next_valence_band_eV": 0.0}, "structure": {"origin_choice": 2, "cell": {"a": 5.889, "b": 13.079, "c": 22.374}, "sites": [["K", "16g", 0.125, 0.125, 0.4434], ["Ag", "8a", 0.125, 0.125, 0.125], ["Nb", "8b", 0.125, 0.125, 0.625], ["S", "32h", 0.0904, 0.2701, 0.9343]], "relaxed_in": "r²SCAN+rVV10", "starting_structure": "a measured one from the Crystallography Open Database"}, "ground_state": {"method": "r²SCAN+rVV10", "program": "dft", "energy_above_hull_meV_per_atom": 0, "magnetic_order": "none"}, "run_times": {"this_property": ["r²SCAN+rVV10 single point with band energies, 5 runs (16 atoms, 20 k-points): from 6 s (bands at 42 k-points) to 27 s (bands at 254 k-points) on 16 vCPUs (AMD EPYC), summing to 96 s.", "r²SCAN+rVV10 single point with band energies (16 atoms, 20 k-points, bands at 2 k-points): 13 s on 4 vCPUs (AMD EPYC).", "BoltzTraP2, band interpolation and Boltzmann transport (16 atoms, 9 bands, 490 irreducible k-points): 5 s on 4 vCPUs (AMD EPYC).", "Together these used 27 vCPU-minutes."]}}